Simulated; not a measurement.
{"formula": "K3PuF6", "space_group": "P2_1/c", "property": "effective masses", "method": {"name": "r²SCAN without spin–orbit coupling or phonons, as the bare bands' conductivity masses, averaged over each edge's carriers at 300 K", "program": "The DFT code and BoltzTraP2 26.3.1"}, "notes": ["A carrier's mass is the harmonic mean over directions.", "The distance to the next band is the least at one k-point, among the states within 0.1 eV of the edge.", "A density-of-states mass is that of one band with both spins which would hold as many carriers.", "The moments are held in their order, which a real crystal may have lost at 300 K. Another order, even of nearly the same energy, can halve or double a heavy mass.", "Values are capped at 50 mₑ. A heavier mass is only rough, and the interpolation's noise can make it far too light.", "In reality an actinide's 5f bands are much changed by spin–orbit coupling and by correlation, which are left out, so the figures for any edge that is made of them are only a rough guide.", "Coordinates of k are in the reciprocal axes of the conventional cell.", "The remaining notes are on the crystal's structure and ground state.", "A partly filled 5f shell has several states in r²SCAN, and a calculation can end in one that is up to 0.1 eV per atom above the lowest, with another gap and another ranking of the magnetic orders.", "r²SCAN puts the filled 5f levels of plutonium too high and the empty ones too low, so the real gap may be much wider than r²SCAN's, as it was by 1.5 to 2 eV in our tests of three dioxides.", "With spin–orbit coupling a gap in r²SCAN is usually too narrow, so it needn't be nearer the real one than the gap without.", "r²SCAN can choose the wrong magnetic order, or give one to a crystal that really has none."], "caution": "Some of these results are doubtful; see the notes after them.", "structure": {"cell": {"a": 6.448, "b": 6.66, "c": 10.852, "beta": 123.51}, "sites": [["K", "2a", 0, 0, 0], ["K", "4e", 0.2136, 0.054, 0.7334], ["Pu", "2d", 0.5, 0, 0.5], ["F", "4e", 0.1626, 0.1744, 0.4554], ["F", "4e", 0.2284, 0.7281, 0.4107], ["F", "4e", 0.4016, 0.0784, 0.2697]], "relaxed_in": "r²SCAN", "starting_structure": "a calculated one from the Alexandria database"}, "values": {"electron_mass_mₑ": "over 50", "electron_masses_by_direction_mₑ": {"along b": "over 50", "at 4° from [10−1]": "over 50", "at 25° from the normal to the bc plane": "over 50"}, "electron_density_of_states_mass_mₑ": 31, "effective_density_of_conduction_states_at_300_K_per_cm3": 4.3e+21, "conduction_bottom_at": "zone-boundary point k = (0.5, 0, 0)", "distance_to_the_next_conduction_band_of_its_spin_eV": 0.0, "distance_to_the_conduction_bottom_of_the_other_spin_eV": 0.62, "hole_mass_mₑ": "over 50", "hole_masses_by_direction_mₑ": {"at 15° from a": "over 50", "at 15° from the normal to the ab plane": "over 50", "along b": "over 50"}, "hole_density_of_states_mass_mₑ": 27, "effective_density_of_valence_states_at_300_K_per_cm3": 3.6e+21, "valence_top_at": "Γ", "distance_to_the_next_valence_band_of_its_spin_eV": 0.0, "distance_to_the_valence_top_of_the_other_spin_eV": "over 3"}, "ground_state": {"method": "r²SCAN", "program": "dft", "energy_above_hull_meV_per_atom": 37, "magnetic_order": "ferromagnetic", "kind_of_order_is_decided_in_this_method": false}, "notes_on_the_results": {"notes": ["The conduction band comes within 0.02 eV of its bottom at the zone-boundary point k = (0, 0.5, 0.5) too.", "Electrons, whose edge lies at the zone-boundary point k = (0.5, 0, 0): 250 mₑ along b, 270 at 4° from [10−1] and 490 at 25° from the normal to the bc plane, with a harmonic mean of 310. Their band comes within 0.02 eV of that edge at the zone-boundary point k = (0, 0.5, 0.5), where the gap counts as direct. Their density-of-states mass, that of one band with both spins which would hold as many carriers as all their valleys do, is 31.1 mₑ. At the edge's own wavevector, the next band of its spin lies 0.01 eV higher. Among the states within 0.1 eV of the edge, that vertical distance falls to zero. The other spin's edge lies about 0.62 eV higher.", "The valence band comes within 0.02 eV of its top at the zone-boundary point k = (0, 0.5, 0.5) too.", "Holes, whose edge lies at Γ: 760 mₑ at 15° from a, 2200 at 15° from the normal to the ab plane and 3500 along b, with a harmonic mean of 1500. Their band comes within 0.02 eV of that edge at the zone-boundary point k = (0, 0.5, 0.5), where the gap counts as direct. Their density-of-states mass, that of one band with both spins which would hold as many carriers as all their valleys do, is 27.4 mₑ. At the edge's own wavevector, the next band of its spin lies 0.01 eV lower. Among the states within 0.1 eV of the edge, that vertical distance falls to zero. The other spin's edge lies about 5.04 eV lower.", "HSE06 puts the conduction bottom at Γ, so the electrons' masses may differ from these.", "The gap of these bands, 1.41 eV, is well under HSE06's, 3.69, so their edges may be other states than the real ones, or have other shapes.", "The remaining notes are on the crystal's structure and ground state.", "The ground state's moments on plutonium are the spins alone, without the orbital moments that spin–orbit coupling brings. The real moments on plutonium, and their order, may be quite different, or they may vanish.", "The magnetic order is undecided, since the lowest states are too close to rank with confidence."], "on_the_method": {"known_error": "We have no test on magnets or on bands as narrow as its electrons' and holes', whose masses depend strongly on the functional, and whose real carriers often hop as small polarons."}}, "run_times": {"this_property": ["r²SCAN single point with band energies, 4 runs (20 atoms, 96 k-points, spin-polarised): from 84 s (bands at 45 k-points) to 3.2 min (bands at 320 k-points) on 16 vCPUs, summing to 7.6 min.", "BoltzTraP2, band interpolation and Boltzmann transport (20 atoms, 11 bands, 50 irreducible k-points): 3 s on 4 vCPUs (AMD EPYC).", "Together these used 2.0 vCPU-hours."]}}